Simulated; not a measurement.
{"formula": "Tl3HfF7", "space_group": "R3m", "property": "band gap under pressure", "method": {"name": "r²SCAN, from cells of slightly less and more volume with the shape and atoms relaxed, at 0 K", "program": "dft", "known_error": "In our tests of r²SCAN on nine mostly stiff crystals without moments, the gap's dE/d ln V was on average 1.0 eV from the measured one and its dE/dP 7 meV per GPa, though a soft crystal's error per GPa can be many times that."}, "notes": ["The slopes leave out spin–orbit coupling, which can change them.", "The remaining notes are on the crystal's structure and ground state.", "The gap of a halide in r²SCAN is typically 25 to 35% too narrow, by our tests.", "With spin–orbit coupling a gap in r²SCAN is usually too narrow, so it needn't be nearer the real one than the gap without."], "caution": "Some of these results are doubtful; see the notes after them.", "structure": {"cell": {"a": 8.084, "c": 10.962}, "sites": [["Tl", "9b", 0.1565, 0.8435, 0], ["Hf", "3a", 0, 0, 0.6276], ["F", "3a", 0, 0, 0.4335], ["F", "9b", 0.113, 0.887, 0.7451], ["F", "9b", 0.1909, 0.8091, 0.2421]], "relaxed_in": "r²SCAN", "starting_structure": "a calculated one from the Alexandria database"}, "values": {"gap_slope_with_pressure_meV_per_GPa": -60.6, "gap_slope_with_log_volume_eV": 1.94, "least_direct_gap_slope_with_log_volume_eV": 0.96, "hydrostatic_bulk_modulus_GPa": 32.0}, "ground_state": {"method": "r²SCAN", "program": "dft", "energy_above_hull_meV_per_atom": 2, "band_gap_eV": 3.68, "band_gap_with_spin_orbit_eV": 3.55, "magnetic_order": "none"}, "notes_on_the_results": {"notes": ["With 2% less and more volume (steps of 0.02 in ln V), and the shape and atoms relaxed, the pressure changes by +0.68 and −0.60 GPa, which is a bulk modulus of 32.0 GPa. Each 1% of volume changes a by 0.34% and c by 0.33%.", "The r²SCAN gap changes by −38 meV when squeezed and by +40 meV when stretched, so dE/d ln V is 1.94 eV and dE/dP is −60.6 meV per GPa.", "The least direct gap changes by −18 meV when squeezed and by +20 meV when stretched, so its dE/d ln V is 0.96 eV and its dE/dP is −30.0 meV per GPa.", "A slope of under 1 eV in the volume is within the method's error, so even its sign is unsure."]}, "run_times": {"this_property": ["r²SCAN relaxation in a fixed cell, 5 runs (11 atoms, 200 k-points): from 8 s to 26 s (both of those: 1 step) on 16 vCPUs (Intel Xeon), summing to 91 s.", "r²SCAN single point with band energies, 3 runs (11 atoms, bands at 28 k-points): from 12 s (54 k-points) to 13 s (50 k-points) on 4 vCPUs (Intel Xeon), summing to 38 s.", "Together these used 27 vCPU-minutes."]}}